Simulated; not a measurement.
{"series": "Cd on Ti's site in different crystals", "what_changes": "the host, in order of its band gap", "about": "These values are gathered from the members' own records, and the series may have further members that aren't given here. A pair of members is compared in the methods that have both. The methods disagree on it if two put it in opposite orders, each by more than any stated margin, and it's otherwise too close to tell if one is within that margin. Signs are counted likewise. A percentage is null where the mean size is within the margin. Agreement between methods doesn't show that they're right.", "quantities": [{"quantity": "the acceptor level, at which it turns negative, in eV above the valence-band top", "methods_and_checks": ["Each member is one guest atom in a supercell at one k-point, corrected for the cell's size, and usually by a larger cell in r²SCAN, which in narrow gaps has four. With VASP its structures were searched for in PBEsol and relaxed in r²SCAN, with rVV10 where that is named. The hybrids HSE06 and DD-RSH-CAM, in our DFT code, start mainly from those and from each other's, and r²SCAN's levels are set against HSE06's band edges, so the three aren't independent. Spin–orbit coupling is left out. Where an element has several sites, members may be on different ones. A value that isn't settled is left out, and the members' own records have further doubts. On 104 measured levels r²SCAN was 14% of the gap off on average, which passed our mark. It missed on 3d metals on a site and in Ge. On 105 measured levels HSE06 was 13% of the gap off on average, which passed our mark. It missed on 3d metals on a site, on interstitials and in Ge. On 98 measured levels DD-RSH-CAM was 16% of the gap off on average, which passed our mark. It missed on 3d metals on a site, on interstitials, in Ge, on single acceptors, on interstitial hydrogen and on 3d metals. The tests of the method as it's run here weren't blind: the calculation, and our rules for which values count, were refined after results on those cases had been seen, though nothing was fitted to them. In earlier blind tests against measurement, all three passed our mark on hydrogen and missed it on single donors, and r²SCAN passed it on 3d metals and missed it on single acceptors. A level in the gap is never negative, so the tally of signs says nothing here."], "members": [{"member": "PbTiO3 (P4mm)", "note": "It is (0/−2) in each method.", "r²SCAN": 0.3, "HSE06": 0.3, "DD-RSH-CAM": 0.57}, {"member": "BaTiO3 (P4mm)", "note": "It is (0/−2) in each method. It rests on an O–O bond that is hardly bound to the guest, if at all, in DD-RSH-CAM. The host is probably unstable at 0 K.", "r²SCAN": 0.42, "HSE06": 0.55, "DD-RSH-CAM": 1.11}, {"member": "SrTiO3 (Pm-3m)", "note": "It is (+2/−2) in HSE06 and DD-RSH-CAM. It isn't settled in r²SCAN. The host is probably unstable at 0 K. It was also given starting structures that our other runs suggested, which other members may have lacked.", "HSE06": 0.82, "DD-RSH-CAM": 1.34}, {"member": "BaTiO3 (R3m)", "note": "It is (0/−2) in each method.", "r²SCAN": 0.72, "HSE06": 0.93, "DD-RSH-CAM": 1.52}], "agreement": {"margin": 0.05, "all methods": {"on_each_member's_sign": {"agree": 4, "disagree": 0}, "on_each_pair's_order": {"agree": 6, "disagree": 0}}, "DD-RSH-CAM against HSE06": {"on_each_member's_sign": {"agree": 4, "disagree": 0}, "on_each_pair's_order": {"agree": 6, "disagree": 0}, "mean_difference": 0.485, "mean_absolute_difference_as_percent_of_the_mean_size": 74.6, "mean_absolute_difference_in_changes_between_members_as_percent_of_their_mean_size": 46.3}, "r²SCAN against HSE06": {"on_each_member's_sign": {"agree": 3, "disagree": 0}, "on_each_pair's_order": {"agree": 3, "disagree": 0}, "mean_difference": -0.113, "mean_absolute_difference_as_percent_of_the_mean_size": 19.1, "mean_absolute_difference_in_changes_between_members_as_percent_of_their_mean_size": 33.3}}}, {"quantity": "formation energy from the elements at 0 K, with the Fermi level in mid-gap, in eV", "methods_and_checks": ["The guest comes from its element at 0 K, and any atom that it replaces returns to its own, so no compound limits their chemical potentials. The Fermi level is in the middle of HSE06's gap, and each method has its own lowest charge there. The elements have r²SCAN's structures and magnetic orders in each method, but for weak moments and moves worth under 0.05 eV, and any change that r²SCAN found in a larger supercell is added in each. Unless it's noted otherwise, the r²SCAN and rev-vdW-DF2 values are VASP's, shifted by our DFT code's difference from it on single points in r²SCAN. The HSE06 value comes from the same code and supercells as its levels, with no dispersion forces. The rev-vdW-DF2 value comes from single points in VASP on r²SCAN's structures and spins, at each charge within 0.5 eV of the lowest in r²SCAN. HSE06's and rev-vdW-DF2's formation energies haven't been checked against measurements."], "members": [{"member": "PbTiO3 (P4mm)", "note": "HSE06's value rests on elemental Ti, and a hybrid is poorly suited to a metal with partly filled d bands.", "r²SCAN": 6.51, "HSE06": 6.76, "rev-vdW-DF2": 6.33}, {"member": "BaTiO3 (P4mm)", "note": "HSE06's value rests on elemental Ti, and a hybrid is poorly suited to a metal with partly filled d bands. The host is probably unstable at 0 K.", "r²SCAN": 7.58, "HSE06": 7.53, "rev-vdW-DF2": 7.46}, {"member": "SrTiO3 (Pm-3m)", "note": "HSE06's value rests on elemental Ti, and a hybrid is poorly suited to a metal with partly filled d bands. The host is probably unstable at 0 K. It was also given starting structures that our other runs suggested, which other members may have lacked.", "r²SCAN": 8.81, "HSE06": 8.85, "rev-vdW-DF2": 8.56}, {"member": "BaTiO3 (R3m)", "note": "HSE06's value rests on elemental Ti, and a hybrid is poorly suited to a metal with partly filled d bands.", "r²SCAN": 7.43, "HSE06": 7.38, "rev-vdW-DF2": 7.31}], "agreement": {"margin": 0.1, "all methods": {"on_each_member's_sign": {"agree": 4, "disagree": 0}, "on_each_pair's_order": {"agree": 6, "disagree": 0}}, "HSE06 against r²SCAN": {"on_each_member's_sign": {"agree": 4, "disagree": 0}, "on_each_pair's_order": {"agree": 6, "disagree": 0}, "mean_difference": 0.0475, "mean_absolute_difference_as_percent_of_the_mean_size": 1.3, "mean_absolute_difference_in_changes_between_members_as_percent_of_their_mean_size": 14.0}, "rev-vdW-DF2 against r²SCAN": {"on_each_member's_sign": {"agree": 4, "disagree": 0}, "on_each_pair's_order": {"agree": 6, "disagree": 0}, "mean_difference": -0.167, "mean_absolute_difference_as_percent_of_the_mean_size": 2.2, "mean_absolute_difference_in_changes_between_members_as_percent_of_their_mean_size": 6.4}}}]}